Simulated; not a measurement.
{"formula": "Sc2ZnGa8", "space_group": "P4/mmm", "property": "electric field gradients and quadrupole couplings", "method": {"name": "r²SCAN", "program": "dft", "known_error": "In our tests on 74 crystals, 83 quadrupole couplings of various elements lay typically 10% from the measured ones, and within 25% four times in five, though small ones can be far off."}, "notes": ["The gradients are for atoms at rest. Vzz is the tensor's principal value of largest size. A coupling is the size of eQVzz/h, for the isotope's tabulated quadrupole moment Q (Stone, IAEA, INDC(NDS)-0833, 2021). A site's number counts its element's sites in the structure's order."], "caution": "Some of these results are doubtful; see the notes after them.", "values": {"sites": {"Sc": {"Vzz_1e21_V_per_m2": 0.0}, "Zn": {"Vzz_1e21_V_per_m2": 1.67, "asymmetry": 0.0, "isotope": "67Zn", "quadrupole_coupling_size_MHz": 4.91, "highest_NQR_line_MHz": 1.47}, "Ga1": {"Vzz_1e21_V_per_m2": 7.71, "asymmetry": 0.03, "Vzz_axis": "at right angles to c", "isotope": "69Ga", "quadrupole_coupling_size_MHz": 31.9, "highest_NQR_line_MHz": 15.9}, "Ga2": {"Vzz_1e21_V_per_m2": 6.33, "asymmetry": 0.0, "Vzz_axis": "along c", "isotope": "69Ga", "quadrupole_coupling_size_MHz": 26.2, "highest_NQR_line_MHz": 13.1}, "Ga3": {"Vzz_1e21_V_per_m2": 5.56, "asymmetry": 0.31, "Vzz_axis": "at right angles to c", "isotope": "69Ga", "quadrupole_coupling_size_MHz": 23.0, "highest_NQR_line_MHz": 11.7}}}, "structure": {"cell": {"a": 4.145, "c": 11.094}, "sites": [["Sc", "2g", 0, 0, 0.3203], ["Zn", "1a", 0, 0, 0], ["Ga", "2e", 0, 0.5, 0.5], ["Ga", "2h", 0.5, 0.5, 0.314], ["Ga", "4i", 0, 0.5, 0.1358]], "relaxed_in": "r²SCAN", "starting_structure": "a calculated one from the Alexandria database"}, "ground_state": {"method": "r²SCAN", "program": "dft", "energy_above_hull_meV_per_atom": 65, "magnetic_order": "none"}, "notes_on_the_results": {"notes": ["By Löwdin's projections, Ga1's p orbital along the axis of Vzz holds 0.58 electrons, and the two across it 0.77 each on average; Ga2's p orbital along the axis of Vzz holds 0.59 electrons, and the two across it 0.76 each on average; Ga3's p orbital along the axis of Vzz holds 0.60 electrons, and the two across it 0.80 each on average. These counts move charge from anions to cations, so they compare only between sites with like neighbours, and to about 0.03 electron. In our tests such counts followed large changes of a gradient, but not always those of about 10%.", "At Sc, Vzz is under 0.005 in size, and is counted as zero.", "At Zn, a coarser mesh of k-points may change the gradient by up to a quarter, or by 0.04 × 10²¹ V/m² where it is small."]}, "run_times": {"this_property": ["r²SCAN single point with electric field gradients (11 atoms, 968 k-points): 11 s on 16 vCPUs (AMD EPYC).", "r²SCAN single point with electric field gradients (11 atoms, 432 k-points): 18 s on 4 vCPUs (AMD EPYC).", "r²SCAN single point (11 atoms, 432 k-points): 25 s on 4 vCPUs (AMD EPYC).", "Together these used 5.8 vCPU-minutes."]}}